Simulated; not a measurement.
{"material": "amorphous SiO₂/largely crystalline HfO₂ with an oxide layer of 75% C and 25% La", "family": "dipole layers between amorphous silica and largely crystalline hafnia", "design": {"dopant": "La", "codopant": "C", "share": 75}, "added_cations_1e14_per_cm2": {"C": 5.44, "La": 1.81}, "method": "Learned potentials made this structure. NEP89 quenched the two films, and PET-MAD relaxed them, and then, with every mass set to 25 u, melted the middle of the stack at 5000 K, held it at 3200 K for 4.5 ps, cooled it to 1400 K in 9 ps and then to 100 K, and relaxed it. r²SCAN at 500 eV (PAW, Γ point, dipole correction) then relaxed it for up to 12 steps, towards 0.12 eV/Å. Atoms tagged 0 stayed where the potentials put them, and those tagged 2 moved as one body. The undoped stacks' and crystalline oxides' values were calculated beforehand in the DFT code, with the same PAW files. A threshold shift is the vacuum step of a blank, which is the same stack with a layer of HfO₂, less this stack's. In trials with C alone, no chain of bonds joined the silica to the hafnia in 12 of 16 cells. The shift of such a cell is that of two separate faces with the oxide between them, and not of a bonded gate stack. About half of the carbon was free CO₂.", "check_against_measurements": "This method missed its check: for six elements, differences between mean shifts were 0.32 V off, where 0.25 was allowed and predicting no change gives 0.44. That supports a large change's direction, and not its size. The other quantities are unchecked.", "limits": "There is no silicon channel, gate metal or fixed charge, and the layer was put at the interface by hand. The potentials have no explicit long-range electrostatics. PET-MAD's energies favour large dipoles more than r²SCAN's do, so it probably exaggerates differences between layers. The slab's free faces can set its gap. The melt's height is fixed by an assumed volume for each oxide, which the added thickness mostly repeats.", "note": "This is one small glass. Its step scatters from glass to glass by 0.6 to 1.2 V, depending on the layer, so only the mean of many is a prediction. A state's shares are as the DFT code divides it among the atoms, and another division would give other shares.", "zero_of_the_shifts": "The blank only adds HfO₂ to HfO₂, which should shift nothing, yet its vacuum step lies 0.26 ± 0.05 V from that of the stack with no layer, for an unknown cause. So the zero of these shifts is unsure by about that much, and those from the blank were mostly more negative than the measured ones.", "r2SCAN": {"vacuum_step_hafnia_less_silica_eV": -0.466, "slab_gap_eV": 4.419, "highest_filled_state_shares": {"O": 0.95, "Si": 0.0, "Hf": 0.05, "C": 0.0, "La": 0.0}, "lowest_empty_state_shares": {"O": 0.68, "Si": 0.31, "Hf": 0.0, "C": 0.01, "La": 0.0}, "threshold_shift_V": -0.51, "largest_force_left_eV_per_angstrom": 1.116, "dopants": {"C": {"effective_coordination_number": 2.41, "oxygen_bond_angstrom": 1.219, "share_of_its_oxygens_on_Si": 0.13, "share_of_its_oxygens_on_Hf": 0.2}, "La": {"effective_coordination_number": 5.17, "oxygen_bond_angstrom": 2.416, "share_of_its_oxygens_on_Si": 0.0, "share_of_its_oxygens_on_Hf": 0.5}}, "Si_O_Si_bridges": 47, "oxygens_on_one_Si": 2, "O_O_bonds": 0}, "structure_from_the_learned_potentials": {"cell_angstrom": [10.5, 10.5, 30.0], "elements": "O O O O O O Si O Si Si Si O O O O O Si Si Si O O O O O O Si Si Si O O O Si O O O O Si O O O O Si O O O O Si Si O O Si Si O O Si O O O O O Si Si Si Si O O O Si O O O Si O O Hf O O Hf O Hf O O O Hf O Hf O O O O Hf O Hf Hf Hf Hf O O O O O O Hf O O O Hf O Hf O O O O Hf O O Hf Hf O O O Hf O O Hf O Hf O O O Hf Hf O O O Hf Hf O O O O Hf O O O C O C O O La O O O C O O C O O O C O O La O C", "tags": "10111001101101000101001001100010000101111001000010001111001111100101010121112212222122111221211121121122211112112222121221122112211122122111222111111111111111111111111", "positions_angstrom": [[7.846, 2.639, 9.721], [5.072, 6.774, 6.408], [5.776, 5.899, 9.788], [8.089, 4.339, 11.72], [1.403, 8.362, 11.71], [7.881, 7.636, 6.071], [1.552, 8.604, 6.414], [5.817, 8.479, 10.571], [4.185, 5.642, 9.675], [4.148, 9.952, 6.246], [8.177, 0.046, 11.614], [3.501, 7.003, 10.265], [2.979, 3.093, 6.316], [3.613, 2.294, 12.304], [3.766, 5.393, 8.138], [9.77, 1.144, 8.503], [4.413, 2.364, 6.547], [5.578, 8.955, 12.1], [8.202, 1.289, 8.907], [3.807, 4.316, 10.539], [1.189, 4.68, 7.897], [5.832, 3.13, 6.239], [1.829, 0.375, 12.054], [2.469, 7.542, 7.278], [9.342, 5.638, 5.35], [2.09, 7.032, 11.098], [3.414, 0.738, 11.809], [9.357, 4.074, 5.797], [6.7, 7.83, 8.263], [0.802, 9.751, 7.277], [1.119, 6.475, 9.919], [0.252, 5.694, 8.758], [4.373, 0.968, 5.699], [9.897, 6.681, 7.758], [2.63, 5.498, 5.815], [7.985, 6.882, 10.576], [3.447, 0.871, 8.7], [8.071, 1.61, 12.098], [0.662, 9.877, 9.843], [5.91, 2.987, 11.501], [0.093, 6.497, 14.486], [7.42, 2.819, 6.519], [1.883, 1.278, 8.517], [4.638, 4.818, 12.963], [0.444, 3.66, 5.709], [4.423, 2.023, 8.136], [1.805, 4.212, 6.441], [0.62, 0.262, 8.517], [7.06, 9.647, 12.419], [3.784, 10.035, 7.839], [9.432, 7.019, 6.218], [6.34, 7.835, 6.685], [4.441, 10.103, 12.411], [9.684, 5.024, 9.816], [6.604, 7.297, 9.792], [2.618, 6.348, 12.505], [8.34, 2.939, 5.111], [7.462, 1.465, 7.452], [3.762, 6.502, 14.878], [3.761, 0.645, 10.242], [4.478, 3.618, 11.852], [8.882, 5.61, 11.107], [4.071, 6.334, 13.255], [3.541, 6.37, 6.864], [8.438, 3.956, 7.195], [7.897, 0.066, 9.977], [2.795, 9.296, 5.541], [7.495, 2.91, 11.277], [5.598, 9.187, 6.121], [9.701, 10.017, 11.965], [0.24, 7.899, 5.674], [0.745, 9.807, 11.441], [7.796, 3.09, 22.871], [3.959, 1.95, 17.778], [2.242, 6.574, 20.766], [9.982, 0.004, 14.834], [7.795, 10.091, 22.872], [3.957, 1.336, 23.368], [1.157, 8.323, 20.861], [1.291, 6.586, 24.463], [7.839, 1.338, 24.828], [10.323, 6.588, 23.069], [10.322, 3.087, 23.071], [7.473, 3.082, 20.745], [2.586, 4.836, 24.839], [1.292, 3.086, 24.464], [0.879, 10.164, 19.164], [3.664, 9.979, 19.289], [8.949, 1.315, 21.216], [7.839, 4.838, 24.826], [6.546, 3.085, 24.458], [3.69, 8.329, 21.241], [9.209, 4.837, 23.356], [2.184, 3.107, 20.788], [4.989, 4.955, 19.687], [7.568, 10.03, 20.714], [0.145, 1.336, 24.884], [3.691, 4.802, 21.258], [1.124, 4.837, 20.981], [5.399, 1.335, 24.889], [8.305, 8.98, 15.306], [6.382, 8.311, 20.995], [1.292, 10.085, 24.464], [0.145, 4.837, 24.885], [2.545, 6.589, 22.882], [8.799, 3.056, 19.251], [10.154, 4.778, 19.409], [8.932, 4.868, 21.15], [4.983, 1.155, 19.5], [10.322, 10.086, 23.073], [1.143, 1.33, 21.058], [3.691, 1.433, 21.072], [5.07, 10.086, 23.076], [6.546, 6.585, 24.457], [2.586, 1.339, 24.84], [5.398, 8.335, 24.889], [4.912, 8.298, 19.585], [9.209, 1.336, 23.356], [3.36, 3.623, 19.105], [2.544, 3.09, 22.881], [7.796, 6.59, 22.871], [7.594, 6.612, 20.742], [2.946, 1.898, 15.035], [2.587, 8.338, 24.838], [3.958, 8.336, 23.366], [8.948, 8.322, 21.146], [10.221, 8.393, 19.312], [5.399, 4.836, 24.889], [7.838, 8.337, 24.826], [0.815, 3.033, 19.227], [2.252, 10.068, 20.72], [10.176, 1.322, 19.594], [0.144, 8.335, 24.886], [5.07, 3.086, 23.076], [0.975, 6.505, 19.103], [6.546, 10.085, 24.458], [9.21, 8.336, 23.356], [10.234, 7.954, 17.266], [6.453, 1.271, 20.945], [6.424, 4.894, 21.075], [5.07, 6.585, 23.074], [3.957, 4.836, 23.368], [2.544, 10.092, 22.882], [5.89, 3.116, 19.321], [9.84, 6.133, 12.385], [2.372, 2.896, 15.052], [3.691, 4.052, 16.978], [9.161, 9.734, 15.076], [6.137, 10.003, 19.131], [10.007, 1.626, 17.17], [8.421, 6.594, 16.705], [8.607, 2.938, 15.877], [3.861, 7.53, 16.833], [6.169, 6.575, 19.117], [3.662, 3.186, 17.856], [8.902, 10.086, 19.208], [8.848, 6.624, 19.159], [9.604, 6.221, 13.744], [5.081, 7.586, 12.883], [10.075, 5.082, 17.327], [3.667, 6.588, 19.347], [9.309, 2.31, 16.539], [8.443, 6.059, 14.18], [1.747, 3.882, 15.052], [1.443, 6.37, 16.719], [5.795, 6.885, 15.868], [4.566, 7.015, 15.925]]}, "structure_after_r2SCAN": {"cell_angstrom": [10.5, 10.5, 30.0], "elements": "O O O O O O Si O Si Si Si O O O O O Si Si Si O O O O O O Si Si Si O O O Si O O O O Si O O O O Si O O O O Si Si O O Si Si O O Si O O O O O Si Si Si Si O O O Si O O O Si O O Hf O O Hf O Hf O O O Hf O Hf O O O O Hf O Hf Hf Hf Hf O O O O O O Hf O O O Hf O Hf O O O O Hf O O Hf Hf O O O Hf O O Hf O Hf O O O Hf Hf O O O Hf Hf O O O O Hf O O O C O C O O La O O O C O O C O O O C O O La O C", "tags": "10111001101101000101001001100010000101111001000010001111001111100101010121112212222122111221211121121122211112112222121221122112211122122111222111111111111111111111111", "positions_angstrom": [[7.805, 2.623, 9.721], [5.072, 6.774, 6.408], [5.762, 5.87, 9.777], [8.118, 4.307, 11.683], [1.416, 8.355, 11.693], [7.881, 7.636, 6.071], [1.552, 8.604, 6.414], [5.802, 8.433, 10.564], [4.172, 5.614, 9.682], [4.148, 9.952, 6.246], [8.166, 0.01, 11.601], [3.478, 6.988, 10.227], [2.979, 3.093, 6.316], [3.612, 2.254, 12.324], [3.766, 5.393, 8.138], [9.77, 1.144, 8.503], [4.413, 2.364, 6.547], [5.554, 8.911, 12.09], [8.202, 1.289, 8.907], [3.807, 4.285, 10.544], [1.189, 4.68, 7.897], [5.832, 3.13, 6.239], [1.822, 0.369, 11.993], [2.469, 7.542, 7.278], [9.342, 5.638, 5.35], [2.06, 7.022, 11.054], [3.409, 0.714, 11.8], [9.357, 4.074, 5.797], [6.7, 7.83, 8.263], [0.802, 9.751, 7.277], [1.089, 6.506, 9.872], [0.252, 5.694, 8.758], [4.373, 0.968, 5.699], [9.897, 6.681, 7.758], [2.63, 5.498, 5.815], [7.988, 6.831, 10.491], [3.447, 0.871, 8.7], [8.045, 1.572, 12.092], [0.666, 9.85, 9.819], [5.906, 2.997, 11.546], [0.189, 6.299, 14.18], [7.42, 2.819, 6.519], [1.883, 1.278, 8.517], [4.591, 4.796, 12.988], [0.444, 3.66, 5.709], [4.423, 2.023, 8.136], [1.805, 4.212, 6.441], [0.62, 0.262, 8.517], [7.045, 9.597, 12.395], [3.784, 10.035, 7.839], [9.432, 7.019, 6.218], [6.34, 7.835, 6.685], [4.426, 10.064, 12.387], [9.677, 4.937, 9.711], [6.591, 7.264, 9.774], [2.56, 6.249, 12.4], [8.34, 2.939, 5.111], [7.462, 1.465, 7.452], [3.462, 6.572, 14.774], [3.784, 0.649, 10.235], [4.453, 3.59, 11.88], [8.877, 5.547, 10.98], [3.972, 6.3, 13.2], [3.541, 6.37, 6.864], [8.438, 3.956, 7.195], [7.89, 0.054, 9.96], [2.795, 9.296, 5.541], [7.481, 2.881, 11.286], [5.598, 9.187, 6.121], [9.695, 9.997, 11.92], [0.24, 7.899, 5.674], [0.738, 9.791, 11.419], [7.087, 2.763, 22.203], [3.187, 1.68, 17.045], [1.577, 6.266, 20.129], [9.336, -0.602, 14.748], [7.087, 9.764, 22.204], [3.248, 1.009, 22.7], [0.469, 8.032, 20.25], [0.583, 6.258, 23.795], [7.131, 1.011, 24.16], [9.615, 6.26, 22.401], [9.614, 2.76, 22.403], [6.748, 2.755, 20.093], [1.878, 4.509, 24.171], [0.584, 2.758, 23.796], [0.175, 9.85, 18.521], [2.951, 9.686, 18.616], [8.217, 0.998, 20.548], [7.13, 4.51, 24.158], [5.838, 2.757, 23.79], [3.003, 7.95, 20.522], [8.501, 4.509, 22.688], [1.479, 2.761, 20.135], [4.281, 4.612, 19.043], [6.84, 9.718, 20.038], [-0.563, 1.008, 24.216], [2.982, 4.5, 20.581], [0.437, 4.485, 20.367], [4.691, 1.008, 24.221], [7.381, 8.811, 15.399], [5.684, 8.008, 20.271], [0.584, 9.757, 23.796], [-0.564, 4.51, 24.217], [1.837, 6.262, 22.214], [8.08, 2.76, 18.61], [9.478, 4.429, 18.853], [8.21, 4.529, 20.528], [4.262, 0.85, 18.789], [9.613, 9.758, 22.405], [0.419, 0.995, 20.425], [2.981, 1.134, 20.373], [4.362, 9.758, 22.408], [5.837, 6.257, 23.789], [1.878, 1.012, 24.172], [4.69, 8.007, 24.221], [4.227, 7.996, 18.818], [8.501, 1.009, 22.688], [2.6, 3.332, 18.391], [1.836, 2.763, 22.213], [7.088, 6.262, 22.203], [6.859, 6.281, 20.101], [1.417, 1.147, 14.711], [1.878, 8.011, 24.17], [3.25, 8.008, 22.698], [8.23, 7.994, 20.484], [9.524, 8.086, 18.724], [4.69, 4.508, 24.221], [7.13, 8.01, 24.158], [0.111, 2.673, 18.594], [1.556, 9.757, 20.06], [9.466, 0.992, 18.954], [-0.564, 8.007, 24.218], [4.362, 2.758, 22.408], [0.212, 6.204, 18.615], [5.838, 9.757, 23.79], [8.501, 8.008, 22.688], [9.62, 7.608, 16.73], [5.708, 0.954, 20.255], [5.701, 4.542, 20.445], [4.362, 6.257, 22.406], [3.248, 4.508, 22.7], [1.836, 9.764, 22.214], [5.174, 2.809, 18.62], [9.976, 6.087, 12.094], [0.855, 2.126, 14.452], [2.442, 3.643, 16.228], [8.389, 9.333, 15.099], [5.428, 9.717, 18.429], [9.074, 1.523, 16.458], [7.924, 6.16, 16.185], [7.541, 3.021, 15.556], [3.949, 7.732, 16.607], [5.428, 6.209, 18.524], [2.722, 2.854, 17.13], [8.189, 9.776, 18.546], [8.14, 6.23, 18.54], [9.704, 6.24, 13.412], [5.008, 7.541, 12.852], [9.632, 4.696, 16.776], [2.865, 6.215, 18.534], [8.315, 2.312, 16.049], [8.496, 6.312, 13.747], [0.264, 3.091, 14.181], [1.02, 5.968, 16.442], [5.55, 6.5, 15.582], [4.402, 6.967, 15.722]]}, "run_times": ["melt and quench of 2 cells with the learned potential PET-MAD, 64 runs (167 atoms): 2,798 to 6,594 s each on 4 vCPUs (AMD EPYC, Intel Xeon).", "r²SCAN relaxation, 121 runs (167 atoms): 194 to 1,022 s each on 16 vCPUs (AMD EPYC, Intel Xeon).", "HSE06 single point, 4 runs (167 atoms): 457 to 934 s each on 16 vCPUs (AMD EPYC, Intel Xeon)."]}